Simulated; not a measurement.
{"material": "amorphous Ta₂O₅", "defect": "Ti in place of Ta", "method": "These results are calculated by density functional theory, in the hybrid HSE06 unless a key names another functional. The film is modelled by 6 periodic cells, with no surface, which were chosen from 8 for a low energy and a wide gap. First the learned potential PET-MAD-S 1.6 quenched them from the melt at about 70 K/ps, with springs to keep hot anions from pairing. r²SCAN then aged each by keeping whichever of over 100 local disturbances lowered it, and r²SCAN+rVV10 relaxed it to zero stress. Plain r²SCAN then relaxed its atoms once more. Each site is a random Ta atom of a cell. The film only relaxes about the defect, and isn't melted or annealed with it, so an impurity that was there during growth may be bonded otherwise. Our plane-wave PAW DFT code relaxed each charge at fixed volume and spin, first in r²SCAN (500 eV) from distorted starts and from the neighbouring charges' structures, and then in HSE06 (450 eV) from the best of those, at Γ. Spin–orbit coupling and zero-point motion are left out. Charged cells have Kumagai and Oba's correction, and vertical levels that of Gake et al., both in our own code, with the film's dielectric constants from perturbation theory in r²SCAN, at Γ in one to three of its cells.", "known_error": "In our tests, mostly on vacancies, H and main-group guests in oxides and nitrides, a site's thermodynamic level in HSE06 moved by 0.05 eV in VASP at the same structures (root mean square), by 0.2 in a cell four times as large, and by 0.2 with 60% more starts, which moved a mean of six sites by 0.1. Most hardly moved, and a few by 1 eV or more. Those starts moved HSE06's vertical levels by 0.4 eV, and formation energies in both HSE06 and r²SCAN by 0.2, apart from two sites in Si₃N₄. Where we compared them, HSE06's gaps of such cells lay from about 1.5 eV under measured ones (SiO₂ and AlN) to about 1 over (Nb₂O₅), so whether a level near an edge is in a real film's gap isn't settled.", "check_against_measurements": "In HSE06, eleven vertical levels in amorphous oxides were 0.9 eV from measured absorption, photoemission and detrapping energies (root mean square), which misses our bar of 0.6, though an absorption also has the attraction that these leave out. The error in a change was 1.2 eV, against 2.1 for predicting none. HSE06's thermodynamic levels in two silicate glasses failed against redox potentials in melts: under 80% of pairs were in order, and changes were worse than predicting none. A melt compensates each charge and these cells don't, and the errors follow the defect's charge, by about 1 eV for each unit.", "definitions": "A level is the Fermi level at which two relaxed charges are equal in energy, whatever barrier lies between them. A vertical level keeps the atoms of its first charge, and has no attraction between electron and hole. Each method's edges are its own highest filled and lowest empty levels of the same cell with nothing added. They can be tail states, and they and the film's own traps can lie on the miscoordinated atoms that a fast quench leaves. U is the level at which a charge gains an electron less that at which it loses one. It is given only at sites where every carrier is on or beside the defect, and the spin on the Ti changes in both steps with no bond between anions made or broken, so its mean needn't be the difference of the mean levels. A carrier counts as spread if under about half of it lies in a sphere of 15 atoms' volume. So small a cell can't hold a shallow, hydrogen-like state. A state with no unpaired electron is spin-restricted. Each method has its own state of each charge, which is the lowest that it found, except that one with a spread carrier has to be 0.7 eV lower to count, and one with a carrier trapped elsewhere 0.5 eV. Charges that weren't tried can be lower, as the film itself can trap further carriers. A bond is any contact within 0.45 Å of the covalent radii's sum that no third atom bridges at over 80°. Formation energies have the Fermi level at the method's own valence edge, and exchange atoms with ω-Ti and bcc Ta. They leave out what the glass itself gained, where undoing the defect shows a gain. If the Ti held all the change, its formal valence would be the charge plus 5.", "charges_tried": ["0", "−1", "−2", "−3"], "sites": 6, "levels": [{"charges": "0/−1", "above_valence_edge_in_hse06_ev": {"mean": 1.02, "standard_deviation": 0.15, "sites": 6}, "below_conduction_edge_in_hse06_ev": {"mean": 3.86, "standard_deviation": 0.19, "sites": 6}, "above_valence_edge_by_site_in_hse06_ev": [1.13, 0.87, 1.15, 0.94, 1.19, 0.87], "above_valence_edge_where_all_carriers_are_on_or_beside_the_defect_in_hse06_ev": {"mean": 1.05, "standard_deviation": 0.14, "sites": 5}, "above_valence_edge_in_r2scan_ev": {"mean": 0.34, "standard_deviation": 0.13, "sites": 6}, "notes_on_hse06": ["At 5 of the 6 sites the spin changes on the atoms beside the Ti, and hardly on the Ti itself.", "At 1 of the 6 sites a carrier lies mainly on the film's atoms beyond the defect's first neighbours at charge 0, in a trap that the film has anyway or that the defect made."]}, {"charges": "−1/−2", "above_valence_edge_in_hse06_ev": {"mean": 4.6, "standard_deviation": 0.31, "sites": 6}, "below_conduction_edge_in_hse06_ev": {"mean": 0.28, "standard_deviation": 0.33, "sites": 6}, "above_valence_edge_by_site_in_hse06_ev": [4.59, 4.04, 4.88, 4.52, 4.78, 4.8], "above_valence_edge_in_r2scan_ev": {"mean": 3.74, "standard_deviation": 0.15, "sites": 6}, "notes_on_hse06": ["At 1 of the 6 sites it lies above the conduction edge, so charge −2 is at best metastable."]}, {"charges": "−2/−3", "above_valence_edge_in_hse06_ev": {"mean": 4.77, "standard_deviation": 0.21, "sites": 6}, "below_conduction_edge_in_hse06_ev": {"mean": 0.12, "standard_deviation": 0.19, "sites": 6}, "above_valence_edge_by_site_in_hse06_ev": [4.5, 5.06, 4.64, 4.96, 4.65, 4.79], "above_valence_edge_where_all_carriers_are_on_or_beside_the_defect_in_hse06_ev": {"mean": 5.06, "sites": 1}, "above_valence_edge_in_r2scan_ev": {"mean": 3.96, "standard_deviation": 0.11, "sites": 6}, "notes_on_hse06": ["At 5 of the 6 sites a carrier lies mainly on the film's atoms beyond the defect's first neighbours at charge −3, in a trap that the film has anyway or that the defect made.", "At 1 of the 6 sites it lies above the conduction edge, so charge −3 is at best metastable."]}, {"charges": "−1/−3", "above_valence_edge_in_hse06_ev": {"mean": 4.69, "standard_deviation": 0.11, "sites": 6}, "below_conduction_edge_in_hse06_ev": {"mean": 0.2, "standard_deviation": 0.12, "sites": 6}, "above_valence_edge_by_site_in_hse06_ev": [4.55, 4.55, 4.76, 4.74, 4.72, 4.8], "above_valence_edge_where_all_carriers_are_on_or_beside_the_defect_in_hse06_ev": {"mean": 4.55, "sites": 1}, "above_valence_edge_in_r2scan_ev": {"mean": 3.85, "standard_deviation": 0.09, "sites": 6}, "notes_on_hse06": ["At 5 of the 6 sites a carrier lies mainly on the film's atoms beyond the defect's first neighbours at charge −3, in a trap that the film has anyway or that the defect made."]}], "vertical_levels": [{"from_charge": "0", "to_charge": "−1", "above_valence_edge_in_hse06_ev": {"mean": 2.79, "standard_deviation": 0.15, "sites": 5}, "below_conduction_edge_in_hse06_ev": {"mean": 2.1, "standard_deviation": 0.18, "sites": 5}, "above_valence_edge_by_site_in_hse06_ev": [2.8, null, 2.89, 2.83, 2.91, 2.54], "notes_on_hse06": ["At 1 of the 6 sites there is no value, as a carrier lay away from the defect, the orbital nearest the gap wasn't the defect's, the changed state wasn't found on it, or a calculation failed. The mean leaves such sites out."]}, {"from_charge": "−1", "to_charge": "−2", "above_valence_edge_in_hse06_ev": {"mean": 5.13, "sites": 1}, "below_conduction_edge_in_hse06_ev": {"mean": -0.29, "sites": 1}, "above_valence_edge_by_site_in_hse06_ev": [null, 5.13, null, null, null, null], "notes_on_hse06": ["At 5 of the 6 sites there is no value, as a carrier lay away from the defect, the orbital nearest the gap wasn't the defect's, the changed state wasn't found on it, or a calculation failed. The mean leaves such sites out.", "At 1 of the 6 sites it lies within the conduction band."]}, {"from_charge": "−2", "to_charge": "−1", "above_valence_edge_in_hse06_ev": {"mean": 3.54, "standard_deviation": 0.38, "sites": 6}, "below_conduction_edge_in_hse06_ev": {"mean": 1.35, "standard_deviation": 0.41, "sites": 6}, "above_valence_edge_by_site_in_hse06_ev": [3.68, 2.87, 3.85, 3.32, 3.83, 3.69]}, {"from_charge": "−3", "to_charge": "−2", "above_valence_edge_in_hse06_ev": {"mean": 3.81, "sites": 1}, "below_conduction_edge_in_hse06_ev": {"mean": 1.04, "sites": 1}, "above_valence_edge_by_site_in_hse06_ev": [null, 3.81, null, null, null, null], "notes_on_hse06": ["At 5 of the 6 sites there is no value, as a carrier lay away from the defect, the orbital nearest the gap wasn't the defect's, the changed state wasn't found on it, or a calculation failed. The mean leaves such sites out."]}], "u_by_charge_in_hse06_ev": {"−2": {"mean": 1.02, "sites": 1}}, "states_in_hse06": [{"charge": "0", "sites_by_where_its_carriers_lie": {"on or beside the defect": 5, "some trapped elsewhere in the film": 1}, "sites_where_it_is_the_lowest_of_the_charges_tried_somewhere_in_the_gap": 6, "sites_by_unpaired_electrons": {"1": 6}, "sites_by_element_with_most_spin": {"O": 6}, "the_guests_spin_and_bonds_are_of": "the 5 of these sites with no carrier elsewhere", "spin_on_the_added_Ti_where_the_state_has_unpaired_electrons": {"mean": -0.02, "standard_deviation": 0.0, "sites": 5}, "bonds_of_the_added_Ti": {"O": {"mean_number": 5.2, "mean_length_angstrom": 1.9}}, "formation_energy_in_r2scan_ev": {"mean": 1.89, "standard_deviation": 0.35, "sites": 6}}, {"charge": "−1", "sites_where_it_is_the_lowest_of_the_charges_tried_somewhere_in_the_gap": 6, "sites_by_unpaired_electrons": {"0": 6}, "bonds_of_the_added_Ti": {"O": {"mean_number": 5.2, "mean_length_angstrom": 1.89}}, "formation_energy_in_r2scan_ev": {"mean": 2.23, "standard_deviation": 0.4, "sites": 6}}, {"charge": "−2", "sites_by_where_its_carriers_lie": {"on or beside the defect": 6}, "sites_where_it_is_the_lowest_of_the_charges_tried_somewhere_in_the_gap": 2, "sites_by_unpaired_electrons": {"1": 6}, "sites_by_element_with_most_spin": {"Ti": 6}, "spin_on_the_added_Ti_where_the_state_has_unpaired_electrons": {"mean": 0.82, "standard_deviation": 0.03, "sites": 6}, "bonds_of_the_added_Ti": {"O": {"mean_number": 5.2, "mean_length_angstrom": 1.97}}, "formation_energy_in_r2scan_ev": {"mean": 5.97, "standard_deviation": 0.51, "sites": 6}}, {"charge": "−3", "sites_by_where_its_carriers_lie": {"some trapped elsewhere in the film": 5, "on or beside the defect": 1}, "sites_where_it_is_the_lowest_of_the_charges_tried_somewhere_in_the_gap": 5, "sites_by_unpaired_electrons": {"2": 4, "0": 2}, "sites_by_element_with_most_spin": {"Ti": 3, "Ta": 1}, "the_guests_spin_and_bonds_are_of": "the 1 of these sites with no carrier elsewhere", "bonds_of_the_added_Ti": {"O": {"mean_number": 6.0, "mean_length_angstrom": 2.06}}, "formation_energy_in_r2scan_ev": {"mean": 9.93, "standard_deviation": 0.46, "sites": 6}}], "film": {"cells": 6, "atoms_in_a_cell": {"O": 75, "Ta": 30}, "atoms_of_all_its_cells_by_number_of_bonds_in_r2scan": {"O": {"2": 305, "3": 144, "4": 1}, "Ta": {"4": 2, "5": 50, "6": 109, "7": 18, "8": 1}}, "density_in_r2scan_rvv10_g_per_cm3": 7.66, "static_dielectric_constant_in_r2scan": 22.49, "electronic_dielectric_constant_in_r2scan": 4.44, "gap_in_hse06_ev": 4.88, "gap_in_r2scan_ev": 3.78, "cells_found_to_trap_one_hole_stably_with_nothing_added_in_hse06": "6 of 6", "level_of_that_hole_above_valence_edge_in_hse06_ev": {"mean": 1.01, "standard_deviation": 0.08, "sites": 6}, "cells_found_to_trap_one_electron_stably_with_nothing_added_in_hse06": "6 of 6", "level_of_that_electron_above_valence_edge_in_hse06_ev": {"mean": 4.6, "standard_deviation": 0.14, "sites": 6}}, "run_times": ["a batch of r²SCAN relaxations in our DFT code, 79 runs (105 atoms): 13 to 711 s each on 16 vCPUs (AMD EPYC).", "a batch of HSE06 relaxations in our DFT code, 38 runs (105 atoms): 37 to 1,777 s each on 16 vCPUs (AMD EPYC).", "a batch of HSE06 single points in our DFT code, 6 runs (105 atoms): 70 to 219 s each on 16 vCPUs (AMD EPYC)."]}